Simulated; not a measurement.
{"material": "amorphous B₁O₀.₉₁N₀.₃₉ on GaN", "family": "amorphous insulators on GaN and silicon carbide", "design": {"channel": "GaN", "host": "B", "guest": null, "share": 0.5, "nitrogen": 0.3}, "what": "band alignment of amorphous B₁O₀.₉₁N₀.₃₉ on GaN(0001)", "method": "The line-up is the mean of 10 stacks in r²SCAN, and the insulator's edges are the median of 6 vibrating cells in dielectric-dependent PBE0. All were quenched with the learned potential PET-MAD. The channel's edges are HSE06's, with spin–orbit coupling. The code is our DFT code, but for the channel's lattice and spin–orbit shift and the permittivity, which are VASP's. The interfaces are abrupt, with no interlayer. A stack has a gap if r²SCAN gives it over 0.3 eV at its one k-point. The others are averaged in, and the barriers are unsound if they are the majority. The optical permittivity is from r²SCAN in VASP.", "check_against_measurements": {"summary": "Barriers for holes were compared with 18 photoemission values from three groups, mostly of simple oxides on GaN. A change of insulator within one group's values was 0.63 eV off, against 1.03 eV for predicting no change, but among the metal oxides alone it was hardly better than predicting no change. Barriers for electrons failed the same check (1.6 eV off, no better than no change), and oxynitrides, the interface's own dipole and the other properties are unchecked.", "properties": {"barrier for holes": {"bar": "missed, with an error in a change of 0.63 eV, where 0.5 was allowed and predicting no change gives 1.03", "least_change_taken_as_resolved": "0.65 eV"}}, "failed": {"barrier for electrons": "an error in a change of 1.63 eV, against a bar of 0.50 and 1.60 for predicting no change"}}, "known_limit": "Against 12 measured cases on GaN and SiC, ten of this method's conduction edges were within about 0.8 eV, as often high as low. MgO's was about 3 eV too low, and that of an oxide of Al and Ti 1.5 eV too high. So a change in the barrier for electrons between insulators was no better than predicting none.", "caveats": ["By our own rule, a cell is partly crystallised if its cations' strongest Bragg peak is over half a perfect crystal's. Glassy ones have 0.15 to 0.4 of it, and some lie between.", "The hybrid's gaps of these glasses can miss those of real films by about 2 eV either way. Silica's is 9.9 eV against a measured 8.9 (Afanas'ev and Stesmans, 2000), and MgO's barriers on GaN are 2.3 eV for holes and 0.1 for electrons, against a measured 1.2 and 2.8 (Supardan and colleagues, 2019)."], "percent_of_stacks_with_a_gap": 60.0, "channel_gap_ev": 3.154, "values": {"electron_barrier_ev": 4.502, "hole_barrier_ev": 0.451, "insulator_gap_ev": 8.108, "density_g_cm3": 1.68, "optical_permittivity": 2.305}, "standard_errors_of_sampling": {"electron_barrier_ev": 0.302, "hole_barrier_ev": 0.288, "insulator_gap_ev": 0.256, "density_g_cm3": 0.027, "optical_permittivity": 0.025}, "partly_crystallised_but_counted_with_the_rest": {"stacks": "0 of 10", "cells_of_the_glass": "0 of 6"}, "definitions": "The barrier for holes is the channel's valence edge less the insulator's, and that for electrons is the insulator's conduction edge less the channel's. By our own rule, the glass's valence edge passes over one filled level for every 20 anions, which in oxides usually puts it 0.2 to 0.7 eV under the highest, and with nitrogen can put it further. Its conduction edge passes over up to as many empty levels that are spread over fewer than ten atoms.", "run_times": ["r²SCAN and HSE06 on the channel's crystal in our DFT code (4 atoms): 11 s on 16 vCPUs (Intel Xeon).", "melt, quench and vibrations of the glass with PET-MAD, 6 runs (136 atoms): 3,403 to 3,578 s each on 4 vCPUs (AMD EPYC).", "r²SCAN relaxation of the glass in our DFT code, 6 runs (136 atoms): 225 to 454 s each on 16 vCPUs (AMD EPYC).", "levels of the glass in our DFT code, once with HSE06 and twice with dielectric-dependent PBE0, 6 runs (136 atoms): 219 to 426 s each on 16 vCPUs (AMD EPYC, Intel Xeon).", "melt and quench of the insulator on the channel with PET-MAD, 10 runs (321 atoms): 818 to 4,338 s each on 16 vCPUs (AMD EPYC, Intel Xeon).", "r²SCAN relaxation of the stack in our DFT code, 10 runs (411 atoms): 404 to 1,639 s each on 16 vCPUs (AMD EPYC, Intel Xeon)."]}